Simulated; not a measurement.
{"formula": "TiW5", "space_group": "Cmmm", "property": "surface energy and work function", "of": {"face": "(0 1 0)", "terminations": ["2 W, with 2 W at 1.55 Å beneath it as cut", "TiW, with 2 W at 1.60 Å beneath it as cut"]}, "method": {"name": "r²SCAN on a slab", "program": "dft", "known_error": "In our r²SCAN tests, work functions were 0.2 eV too low on average and up to 0.7 (37 faces of 16 crystals), and five elements' mean surface energies within 21% of measurement; compounds' are untested."}, "notes": ["The surface stress is rough: in our test on one face of a metal, it went from 0.8 to 1.9 N/m with the mesh and the thickness.", "The cut breaks 35.1 W–W (2.74 to 3.22 Å) and 25.1 Ti–W (2.74 to 3.14 Å) bonds per nm², for the two new faces together.", "The slab's two sides differ, so its energy and stress are their means, and any pair of numbers is in the order of the terminations.", "The slab is bare and stoichiometric. A learned potential (PET-OMat) chose its cut and starting positions, from which r²SCAN relaxed it, with its middle held. A reconstruction may have been missed, and no other thickness was tried.", "The values leave out spin–orbit coupling."], "caution": "The crystal's structure or ground state is in some doubt; see the notes after the results.", "values": {"mean_surface_energy_J_per_m2": 3.85, "work_function_eV": [4.07, 3.86], "mean_tensile_surface_stress_averaged_over_directions_N_per_m": 2.6, "outer_atoms_move_out_from_slab_middle_A": [{"W": -0.13}, {"W": -0.2, "Ti": 0.05}]}, "structure": {"cell": {"a": 4.466, "b": 9.499, "c": 4.468}, "sites": [["Ti", "2a", 0, 0, 0], ["W", "2c", 0.5, 0, 0.5], ["W", "4i", 0, 0.3303, 0], ["W", "4j", 0, 0.1674, 0.5]], "relaxed_in": "r²SCAN", "starting_structure": "a guess, made by putting other elements into another crystal's structure, and relaxing or resizing it with learned potentials", "slab": {"atoms": 18, "thickness_A": 14.2, "surface_cell": {"a": 4.47, "b": 4.47, "gamma": 90.0}}}, "ground_state": {"method": "r²SCAN", "program": "dft", "energy_above_hull_meV_per_atom": 0, "magnetic_order": "none"}, "notes_on_the_results": {"notes": ["The remaining notes are on the crystal's structure and ground state.", "Learned potentials relaxed some other structures of this formula and put them higher, and DFT didn't calculate them, so one may still be lower."]}, "run_times": {"this_property": ["The learned potential PET-OMat, first guess at the structure, which DFT may not use (6 atoms): 12 s on 4 vCPUs (AMD EPYC).", "The learned potential PET-OMat, screening and relaxations of candidate slabs, 4 runs (at most 112 atoms): from 23 s (1 face) to 1.9 min (14 faces) on 16 vCPUs, summing to 3.1 min.", "r²SCAN relaxation in a fixed cell, 4 runs (cell with vacuum): from 27 s (24 atoms, 81 k-points, 6 steps) to 1.8 min (48 atoms, 36 k-points, 5 steps) on 16 vCPUs, summing to 3.6 min.", "r²SCAN single point, 8 runs: from 11 s (6 atoms, 2,535 k-points) to 2.0 min (48 atoms, 78 k-points, cell with vacuum) on 16 vCPUs (Intel Xeon), summing to 6.8 min.", "Together these used 3.6 vCPU-hours.", "These runs were for 4 cuts of its faces together."]}}